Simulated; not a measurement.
{"formula": "PtAuF6", "space_group": "C2/c", "property": "Bader charges", "method": {"name": "r²SCAN, with Bader's analysis of the density", "program": "our DFT code", "known_error": "In our tests on over 100 crystals, our DFT code's and VASP's mean charges of an element differed by 0.01 e in the median, and by about 0.3 e at most, in perchlorates, where our DFT code's match a calculation with all the electrons."}, "notes": ["A Bader charge is not an oxidation state: in a salt it's usually smaller, and in an alloy it also counts how the atoms share the space.", "Our own script averages the atoms' charges, and gives any maximum of the density on a bond between two like atoms of a non-metal or metalloid to those atoms.", "The values leave out spin–orbit coupling.", "The remaining notes are on the crystal's structure and ground state.", "r²SCAN can choose the wrong magnetic order, or give one to a crystal that really has none."], "caution": "The crystal's structure or ground state is in some doubt; see the notes after the results.", "values": {"mean_charges_e": {"Pt": 2.03, "Au": 1.23, "F": -0.54}, "mean_basin_volumes_Å3": {"Pt": 12.6, "Au": 18.8, "F": 14.3}}, "structure": {"cell": {"a": 9.274, "b": 6.351, "c": 8.252, "beta": 96.72}, "sites": [["Pt", "4c", 0.25, 0.25, 0], ["Au", "4e", 0, 0.0134, 0.25], ["F", "8f", 0.0794, 0.305, 0.1082], ["F", "8f", 0.1473, 0.3067, 0.7867], ["F", "8f", 0.1635, 0.0279, 0.4555]], "relaxed_in": "r²SCAN", "starting_structure": "a calculated one from the Alexandria database"}, "ground_state": {"method": "r²SCAN", "program": "our DFT code", "energy_above_hull_meV_per_atom": 75, "magnetic_order": "ferromagnetic", "kind_of_order_is_decided_in_this_method": false}, "notes_on_the_results": {"notes": ["The basins leave out 3% of the cell, where the density is under 0.001 electrons per bohr³.", "The remaining notes are on the crystal's structure and ground state.", "Started from a learned potential's guess instead, DFT relaxes the crystal into another form, with space group Cccm and 14.77 Å³ per atom, which is 25 meV per atom lower.", "The crystal lies 75 meV per atom above another structure of this formula, one built by analogy with a form of CuPtF₆, in space group P-1.", "The magnetic order is undecided, since the lowest states are too close to rank with confidence.", "The gap depends on the order: in r²SCAN and on the same k-points, another state, with opposed spins and no net moment, has a gap that is 0.08 eV wider.", "Without a U, the gap in r²SCAN of a compound with moments on an open d shell can be several times too narrow."]}, "run_times": {"this_property": ["Our DFT code, r²SCAN single point with Bader charges (16 atoms, 240 k-points, spin-polarised): 31 s on 16 vCPUs (AMD EPYC)."]}}